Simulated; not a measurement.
{"formula": "Na3Co2SbO6", "space_group": "C2/m", "property": "magnetic ground state among collinear orders", "method": {"name": "r²SCAN+U (U = 2.3 eV on Co)", "program": "dft", "known_error": "On oxides and halides with a U in our tests, it told rightly whether a magnet has a net moment or is an antiferromagnet in 158 of 184, missed measured ordered moments by 0.3 μB on average, and gave an order to 10 of 11 that really have none. Its competing phases and elements may have used one too. Put on one zero, their energies agreed within 0.13 meV per atom in nine of ten, but about one magnetic run in fifty ended in another state."}, "notes": ["The moments are spins alone, and a site's is that within a sphere whose radius is about 0.4 of its atom's shortest bond.", "A label such as O1 counts that element's sites, in the structure's order.", "The values with spin–orbit coupling rest on a further run, with no atom moved and the spins started along c. All the others leave it out.", "In our tests on oxides, the gap in r²SCAN with a U missed measured ones by 0.5 eV on average, and was about as often too wide as too narrow."], "caution": "Some of these results are doubtful; see the notes after them.", "values": {"magnetic_order": "ferromagnetic", "kind_of_order_is_decided_in_this_method": false, "net_moment_μB_per_formula_unit": 6.0, "magnetisation_T": 0.53, "site_moments_μB": {"Co": 2.62, "O1": 0.08, "O2": 0.07}, "with_spin_orbit": {"sizes_of_spin_moments_μB": {"Co": 2.62}, "net_spin_moment_μB_per_formula_unit": 5.99}, "without_it_on_the_same_k_points": {"sizes_of_spin_moments_μB": {"Co": 2.62}, "net_spin_moment_μB_per_formula_unit": 6.0}, "list_of_orders": [{"order": "spins opposed in none of the Co–Co pairs at 3.09 Å, none at 3.11 Å, all at 5.62 Å and none at 6.20 Å", "energy_meV_per_magnetic_atom": -0.2}, {"order": "spins opposed in none of the Co–Co pairs at 3.09 Å, half at 3.11 Å, 1/4 at 5.62 Å and all at 6.20 Å", "energy_meV_per_magnetic_atom": -0.1}, {"order": "spins opposed in none of the Co–Co pairs at 3.09 Å, half at 3.11 Å, 3/4 at 5.62 Å and all at 6.20 Å", "energy_meV_per_magnetic_atom": 0.0}, {"order": "parallel spins", "energy_meV_per_magnetic_atom": 0}, {"order": "spins opposed in all of the Co–Co pairs at 3.09 Å, none at 3.11 Å, none at 5.62 Å and all at 6.20 Å", "energy_meV_per_magnetic_atom": 0.2}]}, "measured": ["The measured magnetic order is antiferromagnetic, in a zigzag pattern, at 4 K, by neutron diffraction, on a single crystal (Yan et al., arXiv:1905.09365, 2019).", "A real order can be non-collinear, or repeat over a longer distance than any of the few arrangements that are calculated.", "Measured: ordered moment 1.79 μB (for Co, 1.5 K, neutron powder diffraction)."], "structure": {"cell": {"a": 5.376, "b": 9.295, "c": 5.617, "beta": 108.65}, "sites": [["Na", "2a", 0, 0, 0], ["Na", "4g", 0, 0.3261, 0], ["Co", "4h", 0, 0.1662, 0.5], ["Sb", "2d", 0, 0.5, 0.5], ["O", "4i", 0.2546, 0, 0.7052], ["O", "8j", 0.2259, 0.3426, 0.7061]], "relaxed_in": "r²SCAN+U (U = 2.3 eV on Co)", "starting_structure": "a calculated one from the Materials Project"}, "ground_state": {"method": "r²SCAN+U", "program": "dft", "energy_above_hull_meV_per_atom": 0}, "notes_on_the_results": {"notes": ["By their coarse meshes of k-points, the list's energies can be several meV off.", "The lowest orders that were compared lie within 1 meV per magnetic atom of each other, so in this method the crystal would order only below about 10 K, if at all, unless other pairs of spins couple more strongly.", "The magnetic order is undecided, since the lowest states are too close to rank with confidence. One of them has opposed spins and no net moment, and the values are for another.", "No state is clearly lower than this one, of those found from 14 collinear starts. The list's distances and energies, per Co, are from rougher runs with fewer k-points, on the structure relaxed from parallel spins. With the full k-points, and relaxed only where that promised a gain, the best other state lies 0.2 meV per Co lower. That is so slight that parallel spins are shown by convention. The gap depends on the order: in r²SCAN+U and on the same k-points, another state, with opposed spins and no net moment, has a gap that is 0.05 eV wider. In the rougher runs, an opposed order at +0.2 meV per Co has a gap in r²SCAN+U that is 0.12 eV wider than parallel spins'. The list leaves out further states, from +0.3 up.", "The electrons with a U may settle in several states, and this is the lowest that a search found in this cell."]}}